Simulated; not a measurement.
{"material": "amorphous SiO₂/largely crystalline HfO₂ with an oxide layer of 75% Ta and 25% Sc", "family": "dipole layers between amorphous silica and largely crystalline hafnia", "design": {"dopant": "Sc", "codopant": "Ta", "share": 75}, "added_cations_1e14_per_cm2": {"Sc": 1.81, "Ta": 5.44}, "method": "Learned potentials made this structure. NEP89 quenched the two films, and PET-MAD relaxed them, and then, with every mass set to 25 u, melted the middle of the stack at 5000 K, held it at 3200 K for 4.5 ps, cooled it to 1400 K in 9 ps and then to 100 K, and relaxed it. r²SCAN at 500 eV (PAW, Γ point, dipole correction) then relaxed it for up to 12 steps, towards 0.12 eV/Å. Atoms tagged 0 stayed where the potentials put them, and those tagged 2 moved as one body. The undoped stacks' and crystalline oxides' values were calculated beforehand in the DFT code, with the same PAW files. A threshold shift is the vacuum step of a blank, which is the same stack with a layer of HfO₂, less this stack's.", "check_against_measurements": "This method missed its check: for six elements, differences between mean shifts were 0.32 V off, where 0.25 was allowed and predicting no change gives 0.44. That supports a large change's direction, and not its size. The other quantities are unchecked. Measured with Sc alone, in other stacks: −0.05 V for a whole film of its oxide, with fixed charge taken out (Adachi et al., ECS Transactions 11(4), 157, 2007).", "limits": "There is no silicon channel, gate metal or fixed charge, and the layer was put at the interface by hand. The potentials have no explicit long-range electrostatics. PET-MAD's energies favour large dipoles more than r²SCAN's do, so it probably exaggerates differences between layers. The slab's free faces can set its gap. The melt's height is fixed by an assumed volume for each oxide, which the added thickness mostly repeats.", "note": "This is one small glass. Its step scatters from glass to glass by 0.6 to 1.2 V, depending on the layer, so only the mean of many is a prediction. A state's shares are as the DFT code divides it among the atoms, and another division would give other shares.", "zero_of_the_shifts": "The blank only adds HfO₂ to HfO₂, which should shift nothing, yet its vacuum step lies 0.26 ± 0.05 V from that of the stack with no layer, for an unknown cause. So the zero of these shifts is unsure by about that much, and those from the blank were mostly more negative than the measured ones. This layer's mean shift is negative from the blank and positive from the stack with no layer, so the calculation doesn't show which way it moves a threshold.", "threshold_shift_of_all_cells_V": {"mean": -0.075, "standard_error": 0.071, "cells": 124, "mean_from_the_stack_with_no_layer": 0.193}, "r2SCAN": {"vacuum_step_hafnia_less_silica_eV": -2.026, "slab_gap_eV": 3.695, "highest_filled_state_shares": {"Si": 0.01, "O": 0.96, "Hf": 0.02, "Ta": 0.01, "Sc": 0.0}, "lowest_empty_state_shares": {"Si": 0.0, "O": 0.36, "Hf": 0.17, "Ta": 0.44, "Sc": 0.03}, "threshold_shift_V": 0.231, "largest_force_left_eV_per_angstrom": 0.082, "dopants": {"Sc": {"effective_coordination_number": 5.42, "oxygen_bond_angstrom": 2.125, "share_of_its_oxygens_on_Si": 0.25, "share_of_its_oxygens_on_Hf": 0.5}, "Ta": {"effective_coordination_number": 4.39, "oxygen_bond_angstrom": 1.902, "share_of_its_oxygens_on_Si": 0.21, "share_of_its_oxygens_on_Hf": 0.58}}, "Si_O_Si_bridges": 43, "oxygens_on_one_Si": 10, "O_O_bonds": 0}, "structure_from_the_learned_potentials": {"cell_angstrom": [10.5, 10.5, 29.0], "elements": "Si O O Si O O Si O O O O O O O O O O O Si Si O Si O O O O Si Si O O Si O O Si Si O Si O Si Si O O O O Si Si O O O O O O O Si Si O O O Si Si Si O O Si O O O Si O O O Si O O O O Hf O O O O Hf O O O O Hf O O O O O O Hf O Hf O O Hf O O O O Hf Hf Hf Hf Hf O Hf Hf Hf Hf O Hf Hf Hf O Hf O O O O Hf O Hf O O O O O O O O O O Hf O O Hf O Hf O O O O O O Ta O O O O O Ta Sc Ta Sc O O O O Ta Ta O O O O O Ta", "tags": "00100110100011011001000010011011101100100111100001101101110010010111010111121121111211222212122221221222112121112122112211122111221212221122211211111111111111111111111111", "positions_angstrom": [[9.808, 4.388, 5.883], [6.827, 3.411, 7.677], [9.806, 6.793, 12.065], [0.954, 9.727, 6.33], [6.502, 7.398, 5.335], [3.04, 8.378, 9.027], [2.991, 4.496, 9.029], [2.878, 5.903, 8.239], [8.641, 7.479, 9.684], [0.759, 0.532, 5.345], [5.803, 4.938, 5.887], [9.678, 7.114, 7.338], [5.032, 5.914, 12.298], [3.984, 1.324, 11.732], [9.866, 4.404, 7.498], [0.658, 8.123, 10.265], [10.159, 0.877, 11.523], [4.779, 7.23, 7.172], [6.358, 0.833, 6.319], [8.661, 0.568, 11.009], [8.28, 4.0, 5.489], [10.03, 7.358, 5.775], [0.396, 3.266, 5.39], [7.738, 0.859, 7.217], [6.391, 4.078, 10.301], [0.888, 8.255, 5.649], [6.811, 3.658, 6.08], [10.15, 2.663, 14.082], [2.364, 9.916, 11.056], [4.859, 0.7, 7.035], [0.064, 4.227, 8.957], [3.237, 4.817, 10.613], [3.659, 4.123, 13.571], [3.263, 0.778, 7.469], [5.803, 3.303, 8.942], [2.901, 7.314, 11.43], [3.914, 7.117, 8.515], [10.159, 9.804, 7.352], [6.466, 2.626, 11.123], [6.037, 6.415, 6.53], [4.265, 3.652, 8.496], [0.4, 3.112, 12.692], [5.81, 1.873, 9.777], [1.601, 3.79, 8.698], [4.033, 6.171, 11.092], [0.844, 1.93, 6.195], [7.196, 6.24, 7.688], [6.655, 10.052, 5.338], [10.175, 5.834, 5.209], [1.8, 2.057, 10.77], [10.493, 5.631, 9.755], [2.39, 1.992, 6.758], [7.389, 0.756, 14.685], [2.894, 0.891, 10.63], [7.415, 8.677, 5.732], [7.91, 9.965, 11.972], [10.036, 3.144, 10.059], [3.285, 0.86, 9.071], [9.21, 0.554, 7.864], [8.287, 7.394, 8.107], [0.312, 2.347, 11.265], [6.299, 2.237, 5.474], [8.869, 8.301, 5.087], [2.234, 8.433, 10.45], [10.222, 1.77, 7.395], [6.571, 8.038, 16.312], [7.912, 1.968, 11.274], [4.786, 5.398, 13.825], [7.6, 8.695, 7.374], [8.848, 0.258, 9.423], [2.43, 9.941, 6.999], [10.012, 6.995, 10.446], [4.509, 9.345, 17.927], [4.894, 2.222, 15.174], [6.796, 5.165, 20.031], [6.224, 9.015, 23.901], [7.489, 4.003, 18.444], [1.437, 8.894, 18.736], [2.726, 9.018, 23.903], [9.038, 2.868, 19.398], [6.381, 2.493, 19.309], [10.133, 9.773, 18.63], [8.523, 8.214, 14.45], [4.471, 6.612, 21.899], [9.665, 7.986, 19.644], [6.39, 8.014, 19.744], [4.469, 2.614, 23.475], [9.722, 6.576, 23.86], [0.973, 9.337, 22.09], [2.723, 3.763, 23.913], [9.292, 8.61, 17.144], [6.22, 1.322, 23.846], [2.73, 2.607, 20.344], [2.723, 10.452, 22.37], [0.965, 1.367, 21.89], [6.225, 10.453, 22.373], [4.469, 1.362, 21.889], [8.679, 3.257, 14.001], [9.724, 10.456, 22.376], [9.724, 9.02, 23.908], [9.846, 5.504, 20.24], [4.474, 9.335, 22.084], [7.973, 1.366, 21.894], [4.474, 7.868, 23.48], [0.932, 3.078, 19.939], [7.892, 1.168, 19.74], [0.97, 2.614, 23.48], [1.353, 10.413, 14.774], [6.218, 3.763, 23.903], [0.896, 6.863, 19.753], [7.979, 6.792, 19.841], [10.129, 2.155, 17.26], [7.976, 7.869, 23.48], [3.411, 7.481, 19.69], [6.221, 5.203, 22.379], [2.721, 5.204, 22.385], [3.334, 5.67, 18.425], [8.459, 3.174, 16.799], [0.973, 7.871, 23.485], [9.721, 1.324, 23.85], [6.085, 3.781, 16.922], [0.402, 3.198, 15.476], [9.583, 6.166, 15.506], [9.723, 5.206, 22.386], [7.976, 6.615, 21.898], [2.564, 10.306, 17.86], [8.062, 6.059, 17.855], [6.05, 0.12, 20.23], [7.974, 4.089, 22.093], [7.977, 9.337, 22.088], [1.428, 6.239, 17.872], [2.723, 6.576, 23.856], [2.917, 9.476, 15.958], [2.719, 1.321, 23.841], [0.972, 4.09, 22.098], [6.226, 6.573, 23.85], [4.588, 8.127, 15.852], [0.812, 1.228, 18.906], [4.468, 4.086, 22.088], [7.971, 2.617, 23.48], [9.72, 3.766, 23.912], [4.435, 1.849, 19.812], [2.183, 5.193, 20.176], [0.969, 6.617, 21.902], [4.858, 6.701, 9.78], [9.446, 10.496, 20.347], [5.626, 9.134, 14.113], [3.019, 4.451, 16.504], [8.271, 7.355, 16.38], [3.382, 10.443, 19.951], [4.164, 6.659, 14.615], [0.739, 3.669, 18.024], [1.214, 5.939, 14.311], [4.42, 6.768, 17.288], [10.35, 7.058, 13.879], [0.982, 5.03, 16.181], [4.7, 8.838, 19.694], [7.07, 3.052, 15.018], [8.724, 0.652, 17.961], [6.089, 4.76, 14.487], [3.802, 1.532, 17.771], [10.28, 1.053, 14.323], [4.065, 2.309, 13.41], [7.339, 9.687, 13.822], [0.811, 0.313, 16.699], [5.876, 2.638, 12.641], [4.267, 3.859, 18.703], [2.627, 1.253, 14.042], [0.74, 8.673, 13.986], [4.326, 3.169, 16.858]]}, "structure_after_r2SCAN": {"cell_angstrom": [10.5, 10.5, 29.0], "elements": "Si O O Si O O Si O O O O O O O O O O O Si Si O Si O O O O Si Si O O Si O O Si Si O Si O Si Si O O O O Si Si O O O O O O O Si Si O O O Si Si Si O O Si O O O Si O O O Si O O O O Hf O O O O Hf O O O O Hf O O O O O O Hf O Hf O O Hf O O O O Hf Hf Hf Hf Hf O Hf Hf Hf Hf O Hf Hf Hf O Hf O O O O Hf O Hf O O O O O O O O O O Hf O O Hf O Hf O O O O O O Ta O O O O O Ta Sc Ta Sc O O O O Ta Ta O O O O O Ta", "tags": "00100110100011011001000010011011101100100111100001101101110010010111010111121121111211222212122221221222112121112122112211122111221212221122211211111111111111111111111111", "positions_angstrom": [[9.808, 4.388, 5.883], [6.827, 3.411, 7.677], [9.794, 6.773, 11.977], [0.954, 9.727, 6.33], [6.502, 7.398, 5.335], [3.049, 8.39, 9.009], [2.996, 4.497, 9.023], [2.878, 5.903, 8.239], [8.636, 7.473, 9.676], [0.759, 0.532, 5.345], [5.803, 4.938, 5.887], [9.678, 7.114, 7.338], [5.05, 5.984, 12.251], [4.041, 1.316, 11.687], [9.866, 4.404, 7.498], [0.655, 8.15, 10.209], [10.168, 0.894, 11.472], [4.779, 7.23, 7.172], [6.358, 0.833, 6.319], [8.648, 0.616, 10.988], [8.28, 4.0, 5.489], [10.03, 7.358, 5.775], [0.396, 3.266, 5.39], [7.738, 0.859, 7.217], [6.401, 4.13, 10.269], [0.888, 8.255, 5.649], [6.811, 3.658, 6.08], [10.095, 2.771, 13.938], [2.364, 9.924, 11.052], [4.859, 0.7, 7.035], [0.088, 4.233, 8.928], [3.248, 4.822, 10.607], [3.645, 4.228, 13.508], [3.263, 0.778, 7.469], [5.807, 3.326, 8.935], [2.88, 7.323, 11.395], [3.914, 7.117, 8.515], [10.159, 9.804, 7.352], [6.498, 2.694, 11.105], [6.037, 6.415, 6.53], [4.265, 3.652, 8.496], [0.38, 3.199, 12.573], [5.843, 1.908, 9.779], [1.618, 3.778, 8.681], [4.024, 6.195, 11.066], [0.844, 1.93, 6.195], [7.196, 6.24, 7.688], [6.655, 10.052, 5.338], [10.175, 5.834, 5.209], [1.832, 2.066, 10.766], [10.549, 5.64, 9.716], [2.39, 1.992, 6.758], [7.343, 0.834, 14.597], [2.916, 0.888, 10.62], [7.415, 8.677, 5.732], [7.854, 10.036, 11.928], [10.041, 3.128, 9.986], [3.302, 0.859, 9.066], [9.21, 0.554, 7.864], [8.287, 7.394, 8.107], [0.322, 2.359, 11.194], [6.299, 2.237, 5.474], [8.869, 8.301, 5.087], [2.229, 8.451, 10.417], [10.222, 1.77, 7.395], [6.538, 8.315, 16.08], [7.946, 2.04, 11.263], [4.756, 5.504, 13.774], [7.6, 8.695, 7.374], [8.83, 0.267, 9.415], [2.43, 9.941, 6.999], [10.032, 7.0, 10.382], [4.42, 9.51, 17.733], [4.843, 2.28, 15.044], [6.734, 5.332, 19.829], [6.181, 9.171, 23.64], [7.459, 4.148, 18.253], [1.368, 9.055, 18.532], [2.683, 9.174, 23.642], [9.01, 2.984, 19.158], [6.348, 2.67, 19.152], [10.058, 9.902, 18.368], [8.447, 8.246, 14.243], [4.427, 6.768, 21.637], [9.593, 8.136, 19.401], [6.301, 8.167, 19.544], [4.426, 2.771, 23.214], [9.679, 6.732, 23.599], [0.929, 9.493, 21.828], [2.679, 3.919, 23.651], [9.245, 8.703, 16.899], [6.177, 1.478, 23.584], [2.692, 2.773, 20.136], [2.68, 10.608, 22.108], [0.922, 1.523, 21.629], [6.181, 10.609, 22.112], [4.425, 1.518, 21.628], [8.632, 3.378, 13.836], [9.68, 10.613, 22.114], [9.681, 9.176, 23.646], [9.791, 5.653, 19.985], [4.43, 9.491, 21.823], [7.93, 1.522, 21.632], [4.431, 8.025, 23.218], [0.906, 3.266, 19.711], [7.836, 1.3, 19.494], [0.927, 2.771, 23.219], [1.28, 10.514, 14.6], [6.174, 3.919, 23.641], [0.845, 7.041, 19.501], [7.899, 6.965, 19.596], [10.079, 2.293, 17.058], [7.932, 8.025, 23.219], [3.276, 7.641, 19.49], [6.178, 5.359, 22.118], [2.678, 5.36, 22.124], [3.302, 5.836, 18.209], [8.422, 3.326, 16.599], [0.93, 8.027, 23.224], [9.677, 1.48, 23.589], [6.054, 3.837, 16.775], [0.36, 3.309, 15.312], [9.55, 6.261, 15.364], [9.679, 5.362, 22.125], [7.933, 6.771, 21.636], [2.476, 10.49, 17.676], [7.949, 6.201, 17.638], [5.993, 0.269, 19.975], [7.93, 4.245, 21.831], [7.933, 9.494, 21.826], [1.402, 6.423, 17.635], [2.68, 6.732, 23.595], [2.838, 9.634, 15.776], [2.675, 1.477, 23.579], [0.928, 4.246, 21.836], [6.182, 6.729, 23.589], [4.525, 8.314, 15.688], [0.798, 1.39, 18.659], [4.425, 4.242, 21.826], [7.928, 2.773, 23.218], [9.677, 3.922, 23.651], [4.395, 2.023, 19.592], [2.119, 5.329, 19.921], [0.925, 6.774, 21.641], [4.864, 6.706, 9.764], [9.406, 10.65, 20.091], [5.472, 9.312, 13.929], [2.996, 4.63, 16.327], [8.188, 7.475, 16.149], [3.308, 10.594, 19.756], [4.125, 6.79, 14.516], [0.683, 3.842, 17.803], [1.215, 6.057, 14.192], [4.452, 6.954, 17.154], [10.324, 7.14, 13.751], [0.934, 5.156, 16.022], [4.601, 8.979, 19.495], [7.037, 3.131, 14.866], [8.657, 0.782, 17.715], [6.055, 4.891, 14.457], [3.741, 1.687, 17.581], [10.194, 1.165, 14.206], [4.022, 2.403, 13.308], [7.232, 9.764, 13.747], [0.711, 0.396, 16.511], [5.875, 2.743, 12.605], [4.227, 4.018, 18.505], [2.531, 1.399, 13.902], [0.672, 8.784, 13.82], [4.278, 3.316, 16.675]]}, "run_times": ["melt and quench of 2 cells with the learned potential PET-MAD, 64 runs (170 atoms): 2,195 to 5,505 s each on 4 vCPUs (AMD EPYC, Intel Xeon).", "r²SCAN relaxation, 126 runs (170 atoms): 146 to 971 s each on 16 vCPUs (AMD EPYC, Intel Xeon).", "HSE06 single point, 4 runs (170 atoms): 446 to 531 s each on 16 vCPUs (AMD EPYC)."]}